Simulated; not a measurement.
{"formula": "AgCo(SO4)2", "space_group": "P-1", "property": "orbital make-up of the electronic states", "method": {"name": "r²SCAN+U (U = 2.3 eV on Co), with Löwdin's projections of the states", "program": "our DFT code", "known_error": "In our tests on eleven compounds of Cr to Ni, VASP's U, which acts on other orbitals than our DFT code's, gave the d states 1 to 9 points more of the valence edge, in one made the lowest empty state another band's, and moved the d states' centre up by up to 0.4 eV and the anion's p down by up to 0.6 in the five where those were compared, while another choice of orbitals often changes a share by 10 to 60% of itself."}, "notes": ["Our DFT code projects the states on free atoms' orbitals, made orthogonal by Löwdin's method, and our own script averages over energy, so counts and shares are approximate.", "A shell's centre is the mean energy of the middle 80% of its filled states, over all its element's atoms, and its marks are the means around their 10% and 90% points. Its count includes its share of the bonds, so a formally empty shell has one too.", "What a shell has below the lowest energy that is counted, as in the 2s bands of N, O and F, is left out, so its count can be short.", "Energies are from the valence-band top, and states are counted down to −12 eV. A shell may have gaps between its marks, so its centre is a mean and needn't be a level. Weight in a distant band can pull a mark far out, and the centre too.", "The U lowers the filled states of the shell that it acts on and raises the empty ones, so these figures depend on its size.", "The shares of the highest filled and the lowest empty state are means over any states that are degenerate with them. Those within 0.3 eV can differ, since a flatter band nearby can outweigh that state.", "The rest of the states lies in shells that aren't named, such as most elements' outer s, or in no orbital, as between the atoms. Most metals' empty p shells aren't projected on, so their neighbours' counts and shares take in part of that weight.", "The remaining notes are on the crystal's structure and ground state.", "The crystal's structure is within 0.1 Å of space group R-3.", "In our tests on oxides, the gap in r²SCAN with a U missed measured ones by 0.5 eV on average, and was about as often too wide as too narrow.", "r²SCAN+U can choose the wrong magnetic order, or give one to a crystal that really has none.", "With a U, an order of the d orbitals can distort a crystal far more than it really does."], "caution": "The crystal's structure or ground state is in some doubt; see the notes after the results.", "values": {"filled_shells": {"Ag 4d": {"electrons_per_atom": 10.0, "centre_eV": -0.77, "lower_mark_eV": -1.8, "upper_mark_eV": -0.2}, "Co 3d": {"electrons_per_atom": 6.8, "centre_eV": -5.28, "lower_mark_eV": -8.2, "upper_mark_eV": -1.8}, "S 3p": {"electrons_per_atom": 1.2, "centre_eV": -6.66, "lower_mark_eV": -8.2, "upper_mark_eV": -3.7}, "O 2p": {"electrons_per_atom": 4.9, "centre_eV": -3.51, "lower_mark_eV": -7.9, "upper_mark_eV": -0.8}}, "shares_within_0.3_eV_of_the_valence_band_top_percent": {"Ag 4d": 55, "O 2p": 42, "Co 3d": 1, "S 3p": 1, "the rest": 1}, "shares_within_0.3_eV_of_the_conduction_band_bottom_percent": {"Co 3d": 80, "O 2p": 18, "Ag 4d": 1, "the rest": 1}, "shares_of_the_highest_filled_state_percent": {"Ag 4d": 59, "O 2p": 38, "Co 3d": 1, "S 3p": 1, "the rest": 1}, "shares_of_the_lowest_empty_state_percent": {"Co 3d": 79, "O 2p": 18, "Ag 4d": 1, "S 3p": 1, "the rest": 2}}, "structure": {"cell": {"a": 4.674, "b": 4.717, "c": 7.769, "alpha": 90.38, "beta": 107.23, "gamma": 119.66}, "sites": [["Ag", "1a", 0, 0, 0], ["Co", "1g", 0, 0.5, 0.5], ["S", "2i", 0.4884, 0.2404, 0.7324], ["O", "2i", 0.1567, 0.2408, 0.6627], ["O", "2i", 0.2464, 0.4955, 0.3357], ["O", "2i", 0.3793, 0.6929, 0.068], ["O", "2i", 0.4261, 0.9133, 0.663]], "relaxed_in": "r²SCAN+U (U = 2.3 eV on Co)", "starting_structure": "a calculated one from the Alexandria database"}, "ground_state": {"method": "r²SCAN+U", "program": "our DFT code", "energy_above_hull_meV_per_atom": 46, "magnetic_order": "antiferromagnetic", "kind_of_order_is_decided_in_this_method": false}, "notes_on_the_results": {"notes": ["The remaining notes are on the crystal's structure and ground state.", "The crystal's relaxation began in space group R-3 with 12 atoms in the primitive cell, and didn't keep that symmetry.", "Another structure of this formula, one built by analogy with a form of AgRhS₂O₈, in space group C2/m, lies 43 meV per atom below the crystal.", "The electrons with a U may settle in several states, and this is the lowest that a search found in this cell."]}, "run_times": {"this_property": ["Our DFT code, r²SCAN+U single point with density of states (24 atoms, 112 k-points, 728-point k-mesh for the density of states, spin-polarised): 3.4 min on 16 vCPUs (AMD EPYC)."]}}